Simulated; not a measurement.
{"formula": "NaTiSi2O6", "space_group": "P-1", "property": "band gap", "method": {"name": "HSE06, without phonons or spin–orbit coupling", "program": "dft", "known_error": "In our tests on seven magnetic oxides of Ti or V, HSE06's gap was 0.9 to 2.2 eV wider than the measured one."}, "notes": ["Whether the gap is direct is judged in the zone of the magnetic cell, which is twice as large as the crystal's primitive cell and folds its bands.", "Excitations within a partly filled d shell can absorb light far below this gap.", "The remaining notes are on the crystal's structure and ground state.", "r²SCAN+U can choose the wrong magnetic order, or give one to a crystal that really has none.", "A U can give moments to a compound with one d electron that really has none, as it does the metal SrVO₃, and VO₂, whose ions really pair.", "With a U, an order of the d orbitals can distort a crystal far more than it really does."], "structure": {"cell": {"a": 5.322, "b": 6.534, "c": 6.663, "alpha": 84.91, "beta": 77.48, "gamma": 77.77}, "sites": [["Na", "2i", 0.243, 0.1974, 0.2981], ["Ti", "2i", 0.255, 0.599, 0.9033], ["Si", "2i", 0.2419, 0.1219, 0.7941], ["Si", "2i", 0.2569, 0.7004, 0.3839], ["O", "2i", 0.0161, 0.1408, 0.657], ["O", "2i", 0.1505, 0.3048, 0.9605], ["O", "2i", 0.1909, 0.6086, 0.6141], ["O", "2i", 0.3022, 0.8866, 0.8898], ["O", "2i", 0.3546, 0.5355, 0.2002], ["O", "2i", 0.481, 0.8455, 0.3598]], "relaxed_in": "r²SCAN+U (U = 1.4 eV on Ti)", "starting_structure": "a measured one from the Crystallography Open Database"}, "values": {"band_gap_eV": 2.99, "gap_type": "indirect", "least_direct_gap_eV": 3.03, "sizes_of_the_largest_moments_within_atomic_spheres_μB": {"Ti": 0.69}}, "ground_state": {"method": "r²SCAN+U", "program": "dft", "energy_above_hull_meV_per_atom": 0, "band_gap_eV": 1.91, "magnetic_order": "antiferromagnetic"}, "notes_on_the_results": {"notes": ["The remaining notes are on the crystal's structure and ground state.", "The crystal's relaxation began in space group C2/c with 20 atoms in the primitive cell, and didn't keep that symmetry."]}, "run_times": {"this_property": ["HSE06 single point with band energies (40 atoms, 18 k-points, bands at 7 k-points, spin-polarised): 2.3 min on 16 vCPUs (AMD EPYC)."]}}